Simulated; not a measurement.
{"formula": "TlYI4", "space_group": "C2/m", "property": "effective masses", "method": {"name": "r²SCAN+rVV10 without spin–orbit coupling or phonons, as the bare bands' conductivity masses, averaged over each edge's carriers at 300 K", "program": "The DFT code and BoltzTraP2 26.3.1", "known_error": "In our tests against HSE06 with spin–orbit coupling, r²SCAN's mean masses were 8% off for the electrons of 12 semiconductors and 13% off for the holes of nine, which were mostly too light."}, "notes": ["The layers lie in the bc plane.", "A carrier's mass is the harmonic mean over directions.", "The distance to the next band is the least at one k-point, among the states within 0.1 eV of the edge.", "Spin–orbit coupling on its heavy atoms can change the masses markedly.", "Values are capped at 50 mₑ. A heavier mass is only rough, and the interpolation's noise can make it far too light.", "Coordinates of k are in the reciprocal axes of the conventional cell.", "The remaining notes are on the crystal's structure and ground state.", "The gap of a halide in r²SCAN+rVV10 is typically 25 to 35% too narrow, by our tests.", "With spin–orbit coupling a gap in r²SCAN+rVV10 is usually too narrow, so it needn't be nearer the real one than the gap without."], "values": {"electron_mass_mₑ": 0.85, "electron_masses_by_direction_mₑ": {"along b": 0.35, "along a": 1.5, "normal to the ab plane": "over 50"}, "electron_mass_within_layers_mₑ": 0.69, "electron_density_of_states_mass_mₑ": 2.3, "effective_density_of_conduction_states_at_300_K_per_cm3": 8.6e+19, "conduction_bottom_at": "zone-boundary point k = (1, 0, −0.5)", "distance_to_the_next_conduction_band_eV": 1.19, "hole_mass_mₑ": 0.72, "hole_masses_by_direction_mₑ": {"at 14° from c": 0.35, "along b": 1.4, "at 14° from the normal to the bc plane": 1.6}, "hole_mass_within_layers_mₑ": 0.59, "hole_density_of_states_mass_mₑ": 0.89, "effective_density_of_valence_states_at_300_K_per_cm3": 2.1e+19, "valence_top_at": "zone-boundary point k = (0, 0, 0.5)", "distance_to_the_next_valence_band_eV": 0.49}, "structure": {"cell": {"a": 13.949, "b": 4.427, "c": 8.564, "beta": 103.54}, "sites": [["Tl", "2a", 0, 0, 0], ["Y", "2d", 0, 0.5, 0.5], ["I", "4i", 0.1259, 0, 0.4002], ["I", "4i", 0.3652, 0, 0.1732]], "relaxed_in": "r²SCAN+rVV10", "starting_structure": "a calculated one from the Alexandria database"}, "ground_state": {"method": "r²SCAN+rVV10", "program": "dft", "energy_above_hull_meV_per_atom": 43, "magnetic_order": "none"}, "notes_on_the_results": {"notes": ["Electrons, whose edge lies at the zone-boundary point k = (1, 0, −0.5): 0.35 mₑ along b, 1.52 along a and 760 normal to the ab plane, with a harmonic mean of 0.85. Within the layers the mass runs from 0.35 mₑ along b to 26.1 along c, with a harmonic mean of 0.69. Their density-of-states mass, with all bands and valleys, is 2.28 mₑ. At the edge's own wavevector, the next band lies 1.32 eV higher. Among the states within 0.1 eV of the edge, that vertical distance falls to about 1.19 eV."]}, "run_times": {"this_property": ["r²SCAN+rVV10 single point with band energies, 3 runs (6 atoms, 36 k-points): from 10 s (bands at 1 k-point) to 46 s (bands at 64 k-points) on 4 vCPUs (Intel Xeon), summing to 80 s.", "r²SCAN+rVV10 single point with band energies, 4 runs (6 atoms, 36 k-points): from 12 s (bands at 256 k-points) to 19 s (bands at 320 k-points) on 16 vCPUs (Intel Xeon), summing to 57 s.", "BoltzTraP2, band interpolation and Boltzmann transport (6 atoms, 3 bands, 650 irreducible k-points): 28 s on 4 vCPUs (AMD EPYC).", "Together these used 22 vCPU-minutes."]}}